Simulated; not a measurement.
{"formula": "K2B12H12", "space_group": "Fm-3", "property": "refractive index and optical absorption", "method": {"name": "r²SCAN by independent particles, moved to HSE06's gap, without excitons, local fields, phonons or spin–orbit coupling", "program": "dft", "known_error": "In our tests on 54 crystals with direct gaps over 1.2 eV, it missed the refractive index measured below the gap by 3% on average, while Abbe numbers were about a quarter too high, and absorption near the edge was often only half the measured."}, "notes": ["The onsets share the error of HSE06's gap. In our tests on 19 crystals other than halides to which it gave over 6 eV, HSE06 missed the measured gap, mostly an edge of absorption, by 0.65 eV on average, and was usually too narrow.", "The remaining notes are on the crystal's structure and ground state.", "The gap in r²SCAN is typically 20 to 30% too narrow, by our tests."], "values": {"refractive_index_at_long_wavelengths": 1.7, "electronic_permittivity": 2.88, "refractive_index_at_589_nm": 1.72, "abbe_number": 42, "onset_of_direct_absorption_at_1_per_μm_eV": 7.4, "onset_above_band_gap_eV": 0.58, "onset_of_direct_absorption_at_10_per_μm_eV": 7.77, "direct_absorption_at_589_nm_per_μm": 0, "efficiency_of_an_ideal_solar_cell_0.5_μm_thick_by_direct_absorption_percent": 0.0}, "structure": {"cell": {"a": 10.551}, "sites": [["K", "8c", 0.25, 0.25, 0.25], ["B", "48h", 0, 0.0837, 0.1363], ["H", "48h", 0, 0.1414, 0.2339]], "relaxed_in": "r²SCAN", "starting_structure": "a measured one from the Crystallography Open Database"}, "ground_state": {"method": "r²SCAN", "program": "dft", "energy_above_hull_meV_per_atom": 0, "magnetic_order": "none"}, "notes_on_the_results": {"notes": ["Every transition is moved up by 0.63 eV, which makes the least direct gap 6.90 eV, as in HSE06. The band gap in HSE06 is 6.82 eV, and without phonons nothing is absorbed between the two.", "The transition across r²SCAN's least direct gap, at Γ, is weak: its Kane energy 2|p|²/m is 0.01 eV, as a mean over polarisations. That is summed over the 3 transitions within about 0.03 eV of the lowest. The first transition at that point whose mean Kane energy is 1 eV or more lies 1.12 eV higher.", "Direct absorption that is under 1 per μm, but can still matter in a thick piece, begins at the least direct gap of 6.90 eV.", "Up to 14 eV, the mean ε₂, smoothed, has peaks of 14 at 8.1 eV and 5.8 at 10.4 eV."]}, "run_times": {"this_property": ["HSE06 single point with band energies (26 atoms, 16 k-points, bands at 2 k-points): 11 s on 16 vCPUs (AMD EPYC).", "r²SCAN single point with independent-particle optics, 2 runs (26 atoms, 4×4×4 k-mesh): 8 s (1 k-point for the optics, 49 empty bands) and 51 s (73 empty bands) on 4 vCPUs (AMD EPYC).", "Together these used 6.9 vCPU-minutes."]}}